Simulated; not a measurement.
{"series": "Conductors on both sides of 6 atomic planes of Ta-terminated Ta2N(0001)", "what_changes": "the conductor, and with it the match of the lattices", "about": "These values are gathered from the members' own records, and the series may have further members that aren't given here. A pair of members is compared in the methods that have both. The methods disagree on it if two put it in opposite orders, each by more than any stated margin, and it's otherwise too close to tell if one is within that margin. Signs are counted likewise. A percentage is null where the mean size is within the margin. Agreement between methods doesn't show that they're right.", "quantities": [{"quantity": "the specific resistance at 300 K, in fΩ m²", "methods_and_checks": ["Landauer transmission at zero bias between perfect leads, by plane-wave DFT, with every method on one structure. The value is 1/G − (1/G₁ + 1/G₂)/2, where G₁ and G₂ are the ballistic conductances of the two leads alone. This method missed its lab check. On sharp joins of 27 pairs of elemental metals, the main method differed from the resistances measured in cold, mostly sputtered multilayers by a factor of 1.8 on average, with 16 too high, and several off by over threefold. A magnet counted by a quarter of the sum of its two spins' resistances. Without the 4 pairs that mix most in those samples the mean factor was 1.6. Where two pairs' measurements differ by over 75%, it ordered them rightly 83% of the time. Through a layer of h-BN it was many orders of magnitude under the one measurement, whose transferred sheet may not have been in clean contact. We found no usable measurement for a conducting liner, a residue or a compound's join."], "members": [{"member": "Cu(111)", "note": "13:9:13 cells of Cu:Ta2N:Cu, with their closest rows of metal atoms 14° apart and strains of up to 0.8%.", "r²SCAN": 1.85, "PBEsol": 1.7, "LAK": 1.87}, {"member": "Ir(111)", "note": "9:7:9 cells of Ir:Ta2N:Ir, with their closest rows of metal atoms 19° apart and strains of up to 0.2%. Other forms, in r²SCAN: 1.39 (0.03 J/m² higher).", "r²SCAN": 1.3, "PBEsol": 1.26, "LAK": 1.33, "PBEsol+SOC": 1.35}, {"member": "Mo(110)", "note": "9:8:9 cells of Mo:Ta2N:Mo, with their closest rows of metal atoms 0° apart and strains of up to 2.5%.", "r²SCAN": 2.11, "PBEsol": 2.03, "LAK": 2.17}, {"member": "NiAl(110)", "note": "8:11:8 cells of NiAl:Ta2N:NiAl, with their closest rows of metal atoms 8° apart and strains of up to 3.2%. Other forms, in r²SCAN: 2.31 (0.03 J/m² higher).", "r²SCAN": 2.22, "PBEsol": 2.21, "LAK": 2.18}, {"member": "Rh(111)", "note": "4:3:4 cells of Rh:Ta2N:Rh, with their closest rows of metal atoms 30° apart and strains of up to 0.6%.", "r²SCAN": 1.29, "PBEsol": 1.23, "LAK": 1.33}, {"member": "Ru(0001)", "note": "9:7:9 cells of Ru:Ta2N:Ru, with their closest rows of metal atoms 19° apart and strains of up to 0.2%. Other forms, in r²SCAN: 1.41 (0.00 J/m² higher).", "r²SCAN": 1.45, "PBEsol": 1.38, "LAK": 1.5}, {"member": "W(110)", "note": "9:8:9 cells of W:Ta2N:W, with their closest rows of metal atoms 0° apart and strains of up to 2.1%.", "r²SCAN": 2.38, "PBEsol": 2.32, "LAK": 2.49, "PBEsol+SOC": 2.92}], "agreement": {"margin": 0.02, "all methods": {"on_each_member's_sign": {"agree": 7, "disagree": 0}, "on_each_pair's_order": {"agree": 19, "disagree": 0, "too_close_to_tell": 2}}, "PBEsol against r²SCAN": {"on_each_member's_sign": {"agree": 7, "disagree": 0}, "on_each_pair's_order": {"agree": 20, "disagree": 0, "too_close_to_tell": 1}, "mean_difference": -0.0671, "mean_absolute_difference_as_percent_of_the_mean_size": 3.7, "mean_absolute_difference_in_changes_between_members_as_percent_of_their_mean_size": 8.8}, "LAK against r²SCAN": {"on_each_member's_sign": {"agree": 7, "disagree": 0}, "on_each_pair's_order": {"agree": 19, "disagree": 0, "too_close_to_tell": 2}, "mean_difference": 0.0386, "mean_absolute_difference_as_percent_of_the_mean_size": 2.8, "mean_absolute_difference_in_changes_between_members_as_percent_of_their_mean_size": 9.5}, "PBEsol+SOC against r²SCAN": {"on_each_member's_sign": {"agree": 2, "disagree": 0}, "on_each_pair's_order": {"agree": 1, "disagree": 0}, "mean_difference": 0.295, "mean_absolute_difference_as_percent_of_the_mean_size": 16.0, "mean_absolute_difference_in_changes_between_members_as_percent_of_their_mean_size": 45.4}}}, {"quantity": "the work of adhesion (the least, where several interfaces were parted), in J/m²", "methods_and_checks": ["Plane-wave DFT, at 0 K, with the other methods as single points. Works of adhesion missed our lab check, on 12 similar pairs, nearly all with Cu. Clean cells at 0 K differed from the measurements, most of which were made hot, by 99% of their size on average (10 too high)."], "members": [{"member": "Cu(111)", "note": "13:9:13 cells of Cu:Ta2N:Cu, with their closest rows of metal atoms 14° apart and strains of up to 0.8%.", "r²SCAN": 3.95, "PBEsol": 4.19, "RPBE": 3.22}, {"member": "Ir(111)", "note": "9:7:9 cells of Ir:Ta2N:Ir, with their closest rows of metal atoms 19° apart and strains of up to 0.2%.", "r²SCAN": 5.93, "PBEsol": 6.07, "RPBE": 5.11}, {"member": "Mo(110)", "note": "9:8:9 cells of Mo:Ta2N:Mo, with their closest rows of metal atoms 0° apart and strains of up to 2.5%.", "r²SCAN": 5.68, "PBEsol": 5.87, "RPBE": 4.99}, {"member": "NiAl(110)", "note": "8:11:8 cells of NiAl:Ta2N:NiAl, with their closest rows of metal atoms 8° apart and strains of up to 3.2%.", "r²SCAN": 3.95, "PBEsol": 4.08, "RPBE": 3.35}, {"member": "Rh(111)", "note": "4:3:4 cells of Rh:Ta2N:Rh, with their closest rows of metal atoms 30° apart and strains of up to 0.6%.", "r²SCAN": 5.75, "PBEsol": 5.93, "RPBE": 4.95}, {"member": "Ru(0001)", "note": "9:7:9 cells of Ru:Ta2N:Ru, with their closest rows of metal atoms 19° apart and strains of up to 0.2%.", "r²SCAN": 5.54, "PBEsol": 5.74, "RPBE": 4.79}, {"member": "W(110)", "note": "9:8:9 cells of W:Ta2N:W, with their closest rows of metal atoms 0° apart and strains of up to 2.1%.", "r²SCAN": 6.18, "PBEsol": 6.29, "RPBE": 5.45}], "agreement": {"margin": 0.05, "all methods": {"on_each_member's_sign": {"agree": 7, "disagree": 0}, "on_each_pair's_order": {"agree": 19, "disagree": 1, "too_close_to_tell": 1}}, "PBEsol against r²SCAN": {"on_each_member's_sign": {"agree": 7, "disagree": 0}, "on_each_pair's_order": {"agree": 20, "disagree": 0, "too_close_to_tell": 1}, "mean_difference": 0.17, "mean_absolute_difference_as_percent_of_the_mean_size": 3.2, "mean_absolute_difference_in_changes_between_members_as_percent_of_their_mean_size": 5.3}, "RPBE against r²SCAN": {"on_each_member's_sign": {"agree": 7, "disagree": 0}, "on_each_pair's_order": {"agree": 19, "disagree": 0, "too_close_to_tell": 2}, "mean_difference": -0.731, "mean_absolute_difference_as_percent_of_the_mean_size": 13.8, "mean_absolute_difference_in_changes_between_members_as_percent_of_their_mean_size": 8.3}}}]}